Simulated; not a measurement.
{"reaction": "TiF2 → TiF + F", "what": "Loss of F from titanium difluoride as a radical, in the gas", "about": "Each species is calculated as one uncharged molecule in vacuum, in its lowest form found, whatever its form in a real solid, liquid or vapour. Molecules are chosen to fill series, and some have never been made.", "series": ["Loss of F from MF2 as a radical, in the gas", "Loss of X from TiX2 as a radical, in the gas", "Loss of F from TiFₙ as a radical, in the gas"], "method": {"program": "The DFT code, in Gaussian basis sets, with all electrons and scalar relativity (X2C).", "structures": "Shapes, conformers and spins were searched with the learned potential OrbMol-v2. The lowest few of each spin were then relaxed in PBE0-D3(BJ), which also gave the harmonic vibrations. That used x2c-TZVPPall on C and H, and the energies' basis on other atoms.", "energies": "Single points on those structures, each with a search for lower electronic states, in x2c-TZVPPall (quadruple zeta from K on) with added diffuse functions, and with no counterpoise correction. Open shells are unrestricted, and so is a singlet where that lowers it. Each species has the spin that is lowest in ωB97M-V, which is the main method. ωB97M(2) is a double hybrid. Its second-order term can fail badly for a partly filled d shell, above all in the first row.", "CCSD(T)": "On restricted Hartree–Fock orbitals, in x2c-TZVPPall, plus MP2's change on going to x2c-QZVPPall with added diffuse functions. Hf to Hg instead have cc-pwCVTZ-PP and cc-pwCVQZ-PP, with core potentials. The valence is correlated, with any shells just under it, and the rest is frozen. It isn't extrapolated to a complete basis.", "thermal_terms": "An ideal gas at 1 bar, of rigid rotors with PBE0-D3(BJ)'s unscaled harmonic vibrations. The entropy of modes under about 100 cm⁻¹ is damped by Grimme's formula. Only one conformer counts, so entropies and free energies of floppy molecules are rough. All the methods share these terms, and the spin–orbit shift.", "charges_and_bond_orders": "Intrinsic charges and spin populations come from the DFT code's own form of intrinsic atomic orbitals, and bond orders are Wiberg–Mayer indices in similar orbitals.", "spin_orbit_coupling": "Only degenerate radicals' first-order lowering is counted, from their PBE0 orbitals, or for a free atom from the DFT code's built-in PBE atom."}, "check_against_measurements": "On 30 measured transition metals' bond enthalpies (nearly all to F, Cl or methyl, and none of them to Zr or Hf), ωB97M-V is off by a mean of 18 kJ/mol (4.8%), and passes the marks that were set beforehand. Its changes between like molecules are 23% off, and 47 of the 49 clear ones have the right sign. The other methods' mean errors are PBE0-D3(BJ) 3.7%, r²SCAN-D4 6.2%, ωB97M(2) 5.3%, CCSD(T) 3.8% on 25. CCSD(T)'s leaves out 1 case with a free Cu atom or opposed spins, withheld by a rule made after this check showed that such values can be far off.", "check_of_the_search": "Of 139 random reactions that were searched again, with 2.5 times the effort and other random starts, 0 of 263 species and 2 of 32 saddles came out over 4 kJ/mol lower. The largest fall in a barrier was 41 kJ/mol (13%). The reaction enthalpies moved by a mean of 0.1 kJ/mol (0.04%). That leaves out 1 whose repeat hadn't ended.", "products_less_reactants": {"enthalpy_at_298_K_kJ_per_mol": {"ωB97M-V": 617.5, "PBE0-D3(BJ)": 604.9, "r²SCAN-D4": 623.1, "ωB97M(2)": 622.1, "CCSD(T)": 631.9}, "agreement": "The 5 values agree on its sign. They span 27 kJ/mol, or 4% of ωB97M-V's.", "its_parts_kJ_per_mol": {"ωB97M-V electronic energy": 622.0, "spin–orbit shift": -3.8, "PBE0-D3(BJ) zero-point energy": -5.0, "heating to 298 K": 4.4}, "PBE0-D3(BJ)_entropy_at_298_K_J_per_mol_K": 119, "ωB97M-V_Gibbs_energy_at_1_bar_kJ_per_mol": {"298 K": 582, "500 K": 557, "700 K": 532}, "D3(BJ)_dispersion's_part_of_PBE0's_value_kJ_per_mol": 1.0}, "the_broken_bond_in_PBE0-D3(BJ)": {"ligand": "F", "distances_Å": {"Ti–F": 1.79}, "bond_order": 0.79, "relaxed_force_constant_N_per_m": 377, "ligand's_intrinsic_charge_e": -0.56, "ligand's_Bader_charge_e": -0.73, "electronic_energy_to_part_the_unrelaxed_fragments_kJ_per_mol": 609, "their_relaxation_afterwards_kJ_per_mol": {"the rest": 0, "the ligand": 0}}, "ceilings_on_the_rate": {"method": "A rough ceiling, as no path was searched: the equilibrium constant, times the rate at which the two products would rejoin if every collision of hard spheres 5 Å across did so, and at most kT/h. A barrier to rejoining, a change of spin or the need to line up makes the real rate lower, perhaps by powers of ten. It's the forward rate alone, in the high-pressure limit, so a small molecule at a reactor's pressure can be far slower, and a surface far faster. The rates aren't checked against measurements, and an error of 10 kJ/mol changes one 8-fold at 300 °C. The methods share their entropies, whose error can be tenfold too, and isn't in the spread.", "200 °C": {"log10_of_the_rate_per_s": {"ωB97M-V": -51.9, "PBE0-D3(BJ)": -50.5, "r²SCAN-D4": -52.5, "ωB97M(2)": -52.4, "CCSD(T)": -53.5}, "spread_across_methods_in_powers_of_ten": 3.0, "in_ωB97M-V": {"set_by": "the products' parting", "ΔH_kJ_per_mol": 619, "log10_of_the_prefactor_of_exp(−ΔH/RT)_per_s": 16.4}}, "300 °C": {"log10_of_the_rate_per_s": {"ωB97M-V": -40.0, "PBE0-D3(BJ)": -38.9, "r²SCAN-D4": -40.5, "ωB97M(2)": -40.4, "CCSD(T)": -41.3}, "spread_across_methods_in_powers_of_ten": 2.5, "in_ωB97M-V": {"set_by": "the products' parting", "ΔH_kJ_per_mol": 619, "log10_of_the_prefactor_of_exp(−ΔH/RT)_per_s": 16.4}}, "400 °C": {"log10_of_the_rate_per_s": {"ωB97M-V": -31.7, "PBE0-D3(BJ)": -30.7, "r²SCAN-D4": -32.1, "ωB97M(2)": -32.0, "CCSD(T)": -32.8}, "spread_across_methods_in_powers_of_ten": 2.1, "in_ωB97M-V": {"set_by": "the products' parting", "ΔH_kJ_per_mol": 620, "log10_of_the_prefactor_of_exp(−ΔH/RT)_per_s": 16.4}}}, "species": [{"species": "TiF2", "name": "titanium difluoride", "formula": "F2Ti", "spin": "triplet", "⟨S²⟩_in_ωB97M-V": 2.003, "spins_tried": ["singlet", "triplet"], "electronic_energies_of_other_low_spins_over_this_one_kJ_per_mol": {"broken-symmetry singlet (a mixture of spins, with ⟨S²⟩ = 1.00 in ωB97M-V)": {"ωB97M-V": 32.7, "PBE0-D3(BJ)": 40.2, "r²SCAN-D4": 38.0, "ωB97M(2)": 36.6}}, "starts_relaxed": {"by the learned potential": 18, "by DFT, until clearly higher": 6}, "in_PBE0-D3(BJ)": {"bonds_to_the_centre": [{"ligand": "F", "count": 2, "distances_Å": {"Ti–F": 1.79}, "bond_order": 0.79, "relaxed_force_constant_N_per_m": 377, "ligand's_intrinsic_charge_e": -0.56}], "angles_degrees": {"F–Ti–F": [139]}, "centre's_charge_e": {"intrinsic": 1.12, "Bader": 1.47}, "centre's_intrinsic_spin_population": 2.02, "dipole_moment_D": 2.06, "highest_filled_level_eV": -5.77, "orbital_gap_eV": 3.24, "zero_point_energy_kJ_per_mol": 9.0, "entropy_at_298_K_J_per_mol_K": 279, "strongest_harmonic_infrared_bands_[cm⁻¹,km/mol]": [[122, 18], [641, 74], [744, 252]], "atoms_Å": "Ti 0.000 0.000 0.000; F 1.734 0.351 0.274; F -1.392 0.675 -0.901"}}, {"species": "TiF", "name": "titanium monofluoride", "formula": "FTi", "spin": "quartet", "⟨S²⟩_in_ωB97M-V": 3.752, "spins_tried": ["doublet", "quartet"], "electronic_energies_of_other_low_spins_over_this_one_kJ_per_mol": {"broken-symmetry doublet (a mixture of spins, with ⟨S²⟩ = 1.06 in ωB97M-V)": {"ωB97M-V": 25.1, "PBE0-D3(BJ)": 46.9, "r²SCAN-D4": 43.9, "ωB97M(2)": 31.3}}, "starts_relaxed": {"by the learned potential": 18, "by DFT, until clearly higher": 2}, "in_PBE0-D3(BJ)": {"bonds_to_the_centre": [{"ligand": "F", "count": 1, "distances_Å": {"Ti–F": 1.798}, "bond_order": 0.8, "relaxed_force_constant_N_per_m": 357, "ligand's_intrinsic_charge_e": -0.57}], "centre's_charge_e": {"intrinsic": 0.57, "Bader": 0.74}, "centre's_intrinsic_spin_population": 3.0, "dipole_moment_D": 2.92, "highest_filled_level_eV": -5.05, "orbital_gap_eV": 3.36, "zero_point_energy_kJ_per_mol": 4.0, "entropy_at_298_K_J_per_mol_K": 239, "strongest_harmonic_infrared_bands_[cm⁻¹,km/mol]": [[667, 110]], "atoms_Å": "Ti 0.000 0.000 0.000; F -1.487 0.478 0.890"}}, {"species": "F", "name": "fluorine atom", "formula": "F", "smiles": "[F]", "spin": "doublet", "⟨S²⟩_in_ωB97M-V": 0.752}], "run_times": ["search over shapes, conformers and spins, with the learned potential OrbMol-v2, 2 runs (2 to 3 atoms): 9 to 14 s each on 4 vCPUs (AMD EPYC).", "PBE0-D3(BJ) relaxations and vibrations, in the DFT code, 3 runs (1 to 3 atoms): 4 to 321 s each on 4 vCPUs (AMD EPYC).", "single points in four functionals, with PBE0's charges and bond orders, in the DFT code, 5 runs (1 to 3 atoms): 3 to 105 s each on 4 vCPUs (AMD EPYC).", "CCSD(T) in a triple-zeta basis, and MP2 in a quadruple-zeta one, in the DFT code, 3 runs (1 to 3 atoms): 4 to 48 s each on 4 vCPUs (AMD EPYC).", "PBE0-D3(BJ) single points of the two unrelaxed fragments, in the DFT code (2 atoms): 11 s on 4 vCPUs (AMD EPYC)."]}